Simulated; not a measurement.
{"formula": "ZrRhPd", "space_group": "Cm", "property": "Bader charges", "method": {"name": "r²SCAN, with Bader's analysis of the density", "program": "our DFT code", "known_error": "In our tests on over 100 crystals, our DFT code's and VASP's mean charges of an element differed by 0.01 e in the median, and by about 0.3 e at most, in perchlorates, where our DFT code's match a calculation with all the electrons."}, "notes": ["Sites are numbered by element in the order of the structure's list, and are given only where an element's atoms differ by 0.05 e or more.", "A Bader charge is not an oxidation state: in a salt it's usually smaller, and in an alloy it also counts how the atoms share the space.", "Our own script averages the atoms' charges, and gives any maximum of the density on a bond between two like atoms of a non-metal or metalloid to those atoms.", "Electrons between the atoms, as in an electride, count as an atom's unless the density has a maximum there."], "structure": {"cell": {"a": 8.653, "b": 4.153, "c": 5.602, "beta": 101.03}, "sites": [["Zr", "2a", 0, 0, 0], ["Zr", "2a", 0.2888, 0, 0.6046], ["Rh", "2a", 0.3186, 0, 0.1015], ["Rh", "2a", 0.6416, 0, 0.7972], ["Pd", "2a", 0.6446, 0, 0.2984], ["Pd", "2a", 0.9678, 0, 0.4826]], "relaxed_in": "r²SCAN", "starting_structure": "a calculated one from the Alexandria database"}, "values": {"mean_charges_e": {"Zr": 1.71, "Rh": -0.95, "Pd": -0.76}, "charges_of_unlike_sites_e": {"Pd1": -0.61, "Pd2": -0.9}, "mean_basin_volumes_Å3": {"Zr": 12.7, "Rh": 18.9, "Pd": 17.8}}, "ground_state": {"method": "r²SCAN", "program": "our DFT code", "energy_above_hull_meV_per_atom": 51, "magnetic_order": "none"}, "run_times": {"this_property": ["Our DFT code, r²SCAN single point with Bader charges (6 atoms, 972 k-points): 96 s on 4 vCPUs (Intel Xeon)."]}}